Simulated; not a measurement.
{"formula": "CsPSeS2", "space_group": "Immm", "property": "electric field gradients and quadrupole couplings", "method": {"name": "r²SCAN+rVV10", "program": "dft", "known_error": "In our tests on 74 crystals, 83 quadrupole couplings of various elements lay typically 10% from the measured ones, and within 25% four times in five, though small ones can be far off."}, "notes": ["The gradients are for atoms at rest. Vzz is the tensor's principal value of largest size. A coupling is the size of eQVzz/h, for the isotope's tabulated quadrupole moment Q (Stone, IAEA, INDC(NDS)-0833, 2021).", "The remaining notes are on the crystal's structure and ground state.", "The gap in r²SCAN+rVV10 is typically 20 to 30% too narrow, by our tests."], "structure": {"cell": {"a": 7.272, "b": 8.601, "c": 9.633}, "sites": [["Cs", "4g", 0, 0.2681, 0], ["P", "4i", 0, 0, 0.3364], ["Se", "4h", 0, 0.1964, 0.5], ["S", "8m", 0.2339, 0, 0.2314]], "relaxed_in": "r²SCAN+rVV10", "starting_structure": "a calculated one, made by putting other elements into a structure from the Materials Project or the Crystallography Open Database and relaxing it with the learned potential PET-OMat"}, "values": {"sites": {"Cs": {"Vzz_1e21_V_per_m2": 5.69, "asymmetry": 0.71, "isotope": "133Cs", "quadrupole_coupling_size_MHz": 0.472, "highest_NQR_line_MHz": 0.096}, "P": {"Vzz_1e21_V_per_m2": -4.45, "asymmetry": 0.46}, "Se": {"Vzz_1e21_V_per_m2": -48.8, "asymmetry": 0.46}, "S": {"Vzz_1e21_V_per_m2": 18.9, "asymmetry": 0.15, "Vzz_axis": "towards a neighbouring P", "isotope": "33S", "quadrupole_coupling_size_MHz": 31.7, "highest_NQR_line_MHz": 15.9}}}, "ground_state": {"method": "r²SCAN+rVV10", "program": "dft", "energy_above_hull_meV_per_atom": 5, "magnetic_order": "none"}, "notes_on_the_results": {"notes": ["By Löwdin's projections, S's p orbital along the axis of Vzz holds 1.16 electrons, and the two across it 1.69 each on average. These counts move charge from anions to cations, so they compare only between sites with like neighbours, and to about 0.03 electron. In our tests such counts followed large changes of a gradient, but not always those of about 10%."]}, "run_times": {"this_property": ["r²SCAN+rVV10 single point with electric field gradients (10 atoms, 5×5×5 k-mesh): 30 s on 4 vCPUs (Intel Xeon).", "r²SCAN+rVV10 single point (10 atoms, 5×5×5 k-mesh): 33 s on 4 vCPUs (Intel Xeon).", "Together these used 4.2 vCPU-minutes."]}}